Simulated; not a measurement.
{"formula": "Sc2IrPd", "space_group": "P4/mmm", "property": "electric field gradients and quadrupole couplings", "method": {"name": "r²SCAN", "program": "our DFT code", "known_error": "These runs use's own PAW data, which differ from the ground state's."}, "notes": ["The gradients are for atoms at rest. Vzz is the tensor's principal value of largest size. A coupling is the size of eQVzz/h, for the isotope's tabulated quadrupole moment Q (Stone, IAEA, INDC(NDS)-0833, 2021).", "Spin–orbit coupling is left out, which can move the gradients at and beside Ir. In our tests it moved some heavy elements' by next to nothing, and Bi's in Bi₂Se₃ by over half."], "caution": "Some of these results are doubtful; see the notes after them.", "structure": {"cell": {"a": 4.635, "c": 3.192}, "sites": [["Sc", "2e", 0, 0.5, 0.5], ["Ir", "1a", 0, 0, 0], ["Pd", "1c", 0.5, 0.5, 0]], "relaxed_in": "r²SCAN", "starting_structure": "a calculated one from the Open Quantum Materials Database"}, "values": {"sites": {"Sc": {"Vzz_1e21_V_per_m2": -2.16, "asymmetry": 0.71, "isotope": "45Sc", "quadrupole_coupling_size_MHz": 11.5, "highest_NQR_line_MHz": 2.33}, "Ir": {"Vzz_1e21_V_per_m2": -9.87, "asymmetry": 0.0, "Vzz_axis": "along c", "isotope": "191Ir", "quadrupole_coupling_size_MHz": 195, "highest_NQR_line_MHz": 97.4}, "Pd": {"Vzz_1e21_V_per_m2": 1.15, "asymmetry": 0.0, "isotope": "105Pd", "quadrupole_coupling_size_MHz": 18.4, "highest_NQR_line_MHz": 5.51}}}, "ground_state": {"method": "r²SCAN", "program": "our DFT code", "energy_above_hull_meV_per_atom": 12, "magnetic_order": "none"}, "notes_on_the_results": {"notes": ["By Löwdin's projections in our DFT code, Ir's d orbitals hold 8.15 electrons, and dxy + dx²−y² − (dxz + dyz)/2 − dz² is +0.05, with z along the axis of Vzz. These counts move charge from anions to cations, so they compare only between sites with like neighbours, and to about 0.03 electron. A positive imbalance makes Vzz more positive, but uneven p orbitals, which aren't counted, often outweigh it.", "The gradient at Pd is what is left of large parts that cancel. In our repeats of gradients over 0.3 × 10²¹ V/m² that passed our other checks, our DFT code's and VASP's sizes differed by over a quarter at 3 of 36 sites of Pd.", "The gradient at Ir is less sure than the known error says.", "At Sc and Pd, a coarser mesh of k-points may change the gradient by up to a quarter, or by 0.04 × 10²¹ V/m² where it is small.", "The remaining notes are on the crystal's structure and ground state.", "The crystal lies 12 meV per atom above another structure of this formula, one from the Materials Project in space group Fm-3m."]}, "run_times": {"this_property": ["Our DFT code, r²SCAN single point with electric field gradients (4 atoms, 14,450 k-points): 2.4 min on 4 vCPUs (Intel Xeon).", "Our DFT code, r²SCAN single point with electric field gradients on a coarser k-mesh as a check (4 atoms, 5,508 k-points): 55 s on 4 vCPUs (Intel Xeon).", "Our DFT code, r²SCAN single point (4 atoms, 2,940 k-points): 23 s on 4 vCPUs (AMD EPYC).", "Together these used 15 vCPU-minutes."]}}